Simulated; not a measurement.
{"formula": "YS", "space_group": "Fm-3m", "property": "relaxed structure and ground state", "method": {"name": "BEEF-vdW", "program": "VASP 6.6.1", "in_general": "The crystal is relaxed with density functional theory in VASP, a plane-wave PAW code, using BEEF-vdW, a nonlocal van der Waals functional that was trained on molecules, solids and surfaces, with spin. DFT starts from a learned potential's guess (PET-MAD or PET-OMat) where that lies near the starting structure, and from the starting structure too where the guess goes far. A few collinear magnetic orders are tried wherever a moment survives, and the relaxation keeps the starting symmetry unless such an order lowers it. All this is at 0 K, for perfectly ordered crystals, without zero-point energy, spin–orbit coupling or a Hubbard U. VASP gives the energies, forces and stresses, and our own optimiser moves the atoms and the cell, with the stress corrected for the finite cutoff."}, "structure": {"cell": {"a": 5.542}, "sites": [["Y", "4a", 0, 0, 0], ["S", "4b", 0.5, 0.5, 0.5]], "relaxed_in": "BEEF-vdW", "starting_structure": "a measured one from the Crystallography Open Database", "before_relaxation": {"space_group": "Fm-3m", "cell": {"a": 5.487}, "sites": [["Y", "4a", 0, 0, 0], ["S", "4b", 0.5, 0.5, 0.5]]}}, "values": {"volume_Å3_per_atom": 21.28, "density_g_per_cm3": 4.72, "formation_energy_eV_per_atom": -2.014, "band_gap_eV": 0.0, "magnetic_order": "none"}, "measured": ["Measured at an unlisted temperature: a = 5.487 Å (High Temperature Science 2, 398, 1970; COD 1539528). The relaxed volume is 3.0% larger."], "notes_on_the_results": {"notes": ["Relaxed YS: space group Fm-3m, 2 atoms in the primitive cell, 21.28 Å³ per atom, 4.72 g/cm³", "Neighbours: Y has 6 S at 2.77 Å [YS₆ octahedron]. S has 6 Y at 2.77 Å. The shortest Y–Y distance is 3.92 Å.", "Formation energy: −2.014 eV per atom, from hcp Y (space group P6_3/mmc) and orthorhombic S₈ (space group Fddd).", "Magnetism: no moments. No lower state came from starting with parallel spins. The first, coarse run had moments, which died in the relaxation.", "Band gap (BEEF-vdW): none, so it is a metal. The density of states at the Fermi level, averaged over about 0.1 eV, is 0.48 per eV per atom."]}, "run_times": {"this_calculation": ["VASP, BEEF-vdW single point, 3 runs (2 atoms, light settings): from 19 s (5×5×5 k-mesh, spin-polarised) to 24 s (1,024 k-points, spin-polarised) on 16 vCPUs, summing to 62 s.", "The learned potential PET-OMat, finite-difference Hessian to precondition DFT's relaxation, 3 runs (2 atoms): 7 to 8 s each on 4 vCPUs (AMD EPYC), summing to 22 s.", "VASP, BEEF-vdW relaxation, 3 runs (2 atoms, 3 steps): from 41 s to 74 s (both of those: 1,024 k-points, spin-polarised) on 16 vCPUs, summing to 2.6 min.", "VASP, BEEF-vdW single point with band energies (2 atoms, 1,024 k-points, bands at 108 k-points): 34 s on 16 vCPUs (AMD EPYC).", "Together these used 69 vCPU-minutes."]}}